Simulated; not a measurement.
{"case": "Ga in place of Si at the interface of CaF₂ on Si(111)", "method": "The results below are calculated by density functional theory, and not measured. Each follows the name of its functional. The learned potential PET-MAD relaxed 121 starting structures. From its lowest and displacements of the best, r²SCAN in our DFT code (PAW, 500 eV, Gaussian smearing of 0.1 eV) relaxed 13 to 0.02 eV/Å on a shifted 3×3 k-mesh, and gave the listed sites' values on 6×6. The slab has a dipole correction. Its two ends are held, at the distance that PET-MAD's relaxation or else the clean cell gave, unless r²SCAN's stress across it was over 0.3 GPa and so reset that. HSE06, also in our DFT code, ran on the whole cell at r²SCAN's structures. Its value is its difference from r²SCAN on 3×3, added to r²SCAN's. Taking that on 2×2 instead moves the energies and shifts that are given by up to 0.14 eV. Band edges are the bulk crystal's in the same functional, placed in the cell by the potential at its atoms. For the lower density, only each region's lowest site, and any undistorted rival of a distorted one, were relaxed again by r²SCAN in a wider cell, with spin where they had it and values on 3×3. The meshes leave a change of under about 0.03 eV between the densities unresolved. A site has spin only where a moment is given. Nothing has spin–orbit coupling.", "check_against_measurements": "This method failed its check against measurements: at Si/SiO₂, r²SCAN missed six segregation energies from silicon's interior by 0.46 eV (root mean square), binding all five donors and acceptors 0.4 to 0.5 eV too weakly, and HSE06 did no better. Four energies that involve the oxide's interior put the dopant 2.5 to 4.6 eV too high there, and five potential steps missed measured changes in the band offset, mostly at unknown densities of dopant, by 1.06 eV, against 0.64 eV for guessing no change. No measurement tested the offsets themselves, which site is lowest, or any interface but SiO₂ on Si and on SiC.", "numerical_checks": "In 13 cases at insulators, r²SCAN single points in VASP came within 0.06 eV of our DFT code's for one segregation energy each and any shift, and a finer k-mesh moved those by up to 0.03 eV. A longer search found one lower site for that energy, of N by 0.18 eV, and a form of Se in Si that only a dense sheet can take.", "limits": "This is one ordered interface at 0 K, with one dopant atom in each cell. It has no steps, dislocations, vacancies, clusters or second phases, which can dominate a real sample, and nothing tests whether so much of the dopant would dissolve.", "interface": "Calculated figures here are r²SCAN's, unless another method is named. The slab has 30 Å of Si(111), at r²SCAN's lattice constant (a = 5.444 Å), under 14 Å of CaF₂. The CaF₂ is stretched by 0.1% in the plane. It is a (111) film of the fluorite structure, turned by 180° against the silicon (type B). Its first trilayer lacks its lower F, so Ca meets Si, over the atoms of the second Si plane (T4 sites). That was the lowest in r²SCAN of six such stackings, by 0.03 eV for each Ca at the interface. The film ends in F, and hydrogen closes the silicon's back. It was relaxed in r²SCAN with its top free, and its outer atoms at both ends are held from then on. Two dozen coolings of 3 ps with the learned potential PET-MAD, which began at 700 to 1900 K, reached no lower structure.", "definitions": "The segregation energy is that of the cell with Ga on the lowest site found at the interface, less that with it on the lowest found in one side's interior, both in place of Si. It is negative where the dopant prefers the interface, which reaches from about 4.5 Å under the boundary to 2.7 Å over it. The boundary is the height at which Si, below, meets CaF₂. The energies in sites count from that lowest site at the interface. Every cell is neutral and has one dopant, so in an interior too the dopants form a sheet. Its carriers can pass to the other side, 1 to 2 nm away, so that reference isn't a bulk crystal's at a set Fermi level. The shift, or potential step, is the rise that the dopant gives to the bands of CaF₂ against those of Si, from the electrostatic potential at each side's deep atoms. An offset is the edge of CaF₂ less that of Si. Ga was also tried as an interstitial, with DFT only where the potential put that near the lowest. Sites that replace different atoms are compared at the chemical potentials that the crystals Si and CaF₂ set. It wasn't tried in place of Ca or F, where it may lie lower.", "warnings": ["Some of these results are doubtful; see the notes after them."], "dopant_density_in_1e14_per_cm2": 1.95, "segregation_energy_eV": {"from the interior of Si": {"r2SCAN": -0.06, "HSE06": -0.1}}, "potential_step_eV": {"r2SCAN": 0.45, "HSE06": 0.44}, "lowest_site_at_the_interface": {"relaxed_in": "r2SCAN", "place": "the second atomic layer of Si", "sort": "in place of Si", "height_over_the_boundary_A": -2.0, "neighbours": "4 Si at 2.38 to 2.46 Å and 1 Ca at 3.07 Å", "replaces_atom": 5}, "band_offsets_eV": {"r2SCAN": {"clean": {"valence": -6.19, "conduction": 1.06}}, "HSE06": {"clean": {"valence": -7.03, "conduction": 1.26}}}, "at_a_lower_density_in_r2SCAN": {"dopant_density_in_1e14_per_cm2": 0.49, "segregation_energy_eV": {"from the interior of Si": -0.1}, "potential_step_eV": 0.31, "neighbours_at_the_interface": "4 Si at 2.37 to 2.46 Å and 1 Ca at 3.03 Å"}, "sites": [{"relaxed_in": "r2SCAN", "place": "the interior of Si", "sort": "in place of Si", "height_over_the_boundary_A": -13.7, "neighbours": "4 Si at 2.38 to 2.39 Å", "replaces_atom": 33, "counts_as_the_interface": false, "energy_eV": {"r2SCAN": 0.06, "HSE06": 0.1}}, {"relaxed_in": "r2SCAN", "place": "the sixth atomic layer of Si", "sort": "in place of Si", "height_over_the_boundary_A": -8.3, "neighbours": "4 Si at 2.38 to 2.39 Å", "replaces_atom": 21, "counts_as_the_interface": false, "energy_eV": {"r2SCAN": 0.07}, "raises_the_upper_ends_levels_against_the_lowers_by_eV": {"r2SCAN": 0.11}}, {"relaxed_in": "r2SCAN", "place": "the third atomic layer of Si", "sort": "in place of Si", "height_over_the_boundary_A": -4.3, "neighbours": "4 Si at 2.37 to 2.39 Å", "replaces_atom": 9, "counts_as_the_interface": true, "energy_eV": {"r2SCAN": 0.09}, "potential_step_eV": {"r2SCAN": 0.32}}, {"relaxed_in": "r2SCAN", "place": "the second atomic layer of Si", "sort": "in place of Si", "height_over_the_boundary_A": -2.0, "neighbours": "4 Si at 2.38 to 2.46 Å and 1 Ca at 3.07 Å", "replaces_atom": 5, "counts_as_the_interface": true, "energy_eV": {"r2SCAN": 0.0, "HSE06": 0.0}, "potential_step_eV": {"r2SCAN": 0.45, "HSE06": 0.44}}, {"relaxed_in": "r2SCAN", "place": "the first atomic layer of Si", "sort": "in place of Si", "height_over_the_boundary_A": -1.3, "neighbours": "3 Si at 2.39 Å and 3 Ca at 3.24 Å", "replaces_atom": 1, "moment_muB": {"r2SCAN": 1.0}, "counts_as_the_interface": true, "energy_eV": {"r2SCAN": 0.06, "HSE06": -0.08}, "potential_step_eV": {"r2SCAN": 0.02, "HSE06": -0.03}}], "change_in_an_electrons_potential_energy": {"about": "In r²SCAN, with the dopant on that lowest site: the median over the other atoms in slices of 4 Å, against the deep atoms of Si.", "height_over_the_boundary_A": [-30, -27, -22, -17, -14, -10, -6, -1, 2, 6, 10, 14], "eV": [-0.01, -0.01, 0.0, 0.01, 0.04, 0.08, 0.24, 0.31, 0.45, 0.45, 0.45, 0.46]}, "structures": {"about": "Cartesian positions in Å, both relaxed in r²SCAN. The doped one has the lowest site at the interface, and began from PET-MAD's relaxed structure. Atoms count from 1.", "cell": [[7.6995, 0.0, 0.0], [-3.8497, 6.668, 0.0], [0.0, 0.0, 59.1857]], "boundary_z": 38.24, "held_atoms": [73, 74, 75, 76, 77, 78, 79, 80, 81, 82, 83, 84, 129, 130, 131, 132, 133, 134, 135, 136, 137, 138, 139, 140], "clean": ["Si 3.850 6.663 37.141", "Si 1.926 3.330 37.141", "Si 5.776 3.329 37.141", "Si 0.001 6.664 37.141", "Si 0.001 4.441 36.246", "Si 3.851 4.441 36.246", "Si 5.775 1.107 36.246", "Si 1.925 1.107 36.247", "Si -0.001 4.440 33.898", "Si 3.849 4.440 33.898", "Si 5.774 1.106 33.898", "Si 1.924 1.106 33.898", "Si 3.849 2.218 33.118", "Si 1.924 5.552 33.118", "Si -1.926 5.552 33.118", "Si -0.001 2.218 33.118", "Si 3.847 2.218 30.761", "Si 1.923 5.552 30.760", "Si -1.927 5.552 30.760", "Si -0.002 2.218 30.761", "Si 3.848 6.663 29.975", "Si 1.923 3.329 29.975", "Si 5.772 3.329 29.975", "Si -0.002 6.663 29.975", "Si 3.847 6.663 27.618", "Si 1.923 3.329 27.618", "Si 5.772 3.329 27.618", "Si -0.002 6.663 27.618", "Si -0.002 4.440 26.833", "Si 3.848 4.440 26.833", "Si 5.772 1.106 26.833", "Si 1.922 1.106 26.833", "Si -0.003 4.441 24.476", "Si 3.847 4.441 24.476", "Si 5.772 1.107 24.476", "Si 1.922 1.107 24.476", "Si 3.847 2.218 23.690", "Si 1.922 5.552 23.690", "Si -1.927 5.552 23.690", "Si -0.002 2.218 23.690", "Si 3.847 2.219 21.333", "Si 1.922 5.553 21.334", "Si -1.927 5.552 21.333", "Si -0.002 2.219 21.333", "Si 3.847 6.664 20.548", "Si 1.922 3.330 20.548", "Si 5.772 3.330 20.548", "Si -0.002 6.664 20.548", "Si 3.848 6.664 18.191", "Si 1.923 3.330 18.191", "Si 5.773 3.330 18.191", "Si -0.002 6.665 18.191", "Si -0.002 4.442 17.406", "Si 3.848 4.442 17.406", "Si 5.773 1.108 17.406", "Si 1.923 1.108 17.406", "Si -0.002 4.443 15.049", "Si 3.848 4.443 15.049", "Si 5.773 1.109 15.049", "Si 1.923 1.109 15.049", "Si 3.848 2.220 14.264", "Si 1.924 5.554 14.264", "Si -1.926 5.554 14.264", "Si -0.001 2.220 14.264", "Si 3.849 2.221 11.908", "Si 1.924 5.555 11.908", "Si -1.926 5.555 11.908", "Si -0.001 2.221 11.908", "Si 3.849 6.666 11.122", "Si 1.924 3.332 11.122", "Si 5.774 3.332 11.122", "Si -0.001 6.666 11.122", "Si 0.000 0.000 8.771", "Si 1.925 3.334 8.771", "Si -1.925 3.334 8.771", "Si 3.850 0.000 8.771", "Si 0.000 4.445 7.985", "Si 3.850 4.445 7.985", "Si 5.775 1.111 7.985", "Si 1.925 1.111 7.985", "H 0.000 4.445 6.500", "H 3.850 4.445 6.500", "H 5.775 1.111 6.500", "H 1.925 1.111 6.500", "Ca 3.853 4.442 39.338", "Ca 1.927 1.108 39.338", "Ca 5.777 1.108 39.338", "Ca 0.003 4.442 39.338", "F 3.852 2.219 40.123", "F -1.922 5.554 40.122", "F 1.926 5.554 40.123", "F 0.003 2.220 40.122", "F 3.853 4.444 41.698", "F 1.928 1.109 41.700", "F 5.778 1.110 41.699", "F 0.003 4.443 41.700", "Ca 3.853 2.221 42.485", "Ca -1.921 5.555 42.484", "Ca 1.929 5.555 42.485", "Ca 0.004 2.221 42.484", "F -3.847 6.666 43.268", "F 1.929 3.333 43.268", "F -1.922 3.333 43.268", "F 0.004 6.667 43.268", "F 3.853 2.222 44.838", "F -1.921 5.556 44.838", "F 1.928 5.556 44.838", "F 0.004 2.222 44.837", "Ca -3.846 6.667 45.621", "Ca 1.928 3.333 45.622", "Ca -1.922 3.333 45.621", "Ca 0.003 6.667 45.622", "F 3.853 4.445 46.404", "F 1.928 1.111 46.404", "F 5.778 1.111 46.404", "F 0.003 4.444 46.404", "F -3.848 6.668 47.976", "F 1.927 3.334 47.976", "F -1.923 3.334 47.976", "F 0.002 6.668 47.975", "Ca 3.852 4.445 48.759", "Ca 1.927 1.111 48.760", "Ca 5.777 1.111 48.759", "Ca 0.002 4.445 48.759", "F 3.851 2.223 49.549", "F -1.923 5.557 49.549", "F 1.926 5.557 49.549", "F 0.002 2.223 49.548", "F 3.850 4.446 51.096", "F 1.925 1.112 51.096", "F 5.775 1.113 51.096", "F 0.000 4.445 51.096", "Ca 3.850 2.224 51.884", "Ca -1.925 5.558 51.884", "Ca 1.925 5.557 51.884", "Ca 0.000 2.224 51.884", "F 0.000 0.001 52.679", "F 1.925 3.335 52.679", "F -1.925 3.335 52.680", "F 3.850 0.001 52.679"], "doped": ["Si 3.840 6.676 37.114", "Si 1.939 3.328 37.148", "Si 5.724 3.329 37.153", "Si -0.021 6.716 37.153", "Ga 0.005 4.445 36.214", "Si 3.840 4.433 36.236", "Si 5.762 1.121 36.226", "Si 1.932 1.129 36.235", "Si 0.002 4.449 33.836", "Si 3.848 4.451 33.876", "Si 5.774 1.115 33.870", "Si 1.923 1.115 33.876", "Si 3.847 2.228 33.094", "Si 1.925 5.560 33.078", "Si -1.925 5.560 33.086", "Si 0.000 2.227 33.079", "Si 3.852 2.226 30.732", "Si 1.935 5.563 30.719", "Si -1.929 5.563 30.724", "Si 0.003 2.217 30.719", "Si 3.853 6.671 29.924", "Si 1.926 3.337 29.944", "Si 5.776 3.337 29.946", "Si 0.001 6.671 29.946", "Si 3.856 6.669 27.569", "Si 1.930 3.335 27.584", "Si 5.779 3.336 27.585", "Si 0.004 6.670 27.585", "Si 0.004 4.448 26.800", "Si 3.854 4.445 26.795", "Si 5.777 1.114 26.796", "Si 1.931 1.115 26.794", "Si 0.005 4.447 24.441", "Si 3.855 4.445 24.436", "Si 5.779 1.113 24.437", "Si 1.932 1.113 24.436", "Si 3.855 2.224 23.650", "Si 1.929 5.558 23.654", "Si -1.920 5.558 23.654", "Si 0.005 2.225 23.654", "Si 3.855 2.224 21.292", "Si 1.930 5.558 21.295", "Si -1.920 5.558 21.295", "Si 0.005 2.224 21.295", "Si 3.854 6.669 20.510", "Si 1.929 3.336 20.509", "Si 5.779 3.336 20.508", "Si 0.004 6.669 20.508", "Si 3.854 6.668 18.152", "Si 1.929 3.334 18.151", "Si 5.779 3.334 18.150", "Si 0.004 6.668 18.150", "Si 0.004 4.446 17.364", "Si 3.853 4.446 17.365", "Si 5.778 1.112 17.365", "Si 1.928 1.112 17.365", "Si 0.003 4.446 15.007", "Si 3.853 4.446 15.007", "Si 5.778 1.112 15.007", "Si 1.928 1.112 15.007", "Si 3.852 2.223 14.221", "Si 1.927 5.557 14.221", "Si -1.923 5.557 14.221", "Si 0.002 2.223 14.221", "Si 3.851 2.223 11.864", "Si 1.926 5.557 11.864", "Si -1.923 5.557 11.864", "Si 0.001 2.223 11.864", "Si 3.851 6.668 11.077", "Si 1.926 3.334 11.077", "Si 5.775 3.334 11.077", "Si 0.001 6.668 11.077", "Si 0.000 0.000 8.725", "Si 1.925 3.334 8.725", "Si -1.925 3.334 8.725", "Si 3.850 0.000 8.725", "Si 0.000 4.445 7.939", "Si 3.850 4.445 7.939", "Si 5.775 1.111 7.939", "Si 1.925 1.111 7.939", "H 0.000 4.445 6.454", "H 3.850 4.445 6.454", "H 5.775 1.111 6.454", "H 1.925 1.111 6.454", "Ca 3.838 4.441 39.341", "Ca 1.924 1.125 39.341", "Ca 5.756 1.123 39.344", "Ca -0.011 4.452 39.289", "F 3.839 2.230 40.152", "F -1.936 5.564 40.104", "F 1.912 5.564 40.104", "F -0.012 2.231 40.103", "F 3.840 4.456 41.698", "F 1.911 1.116 41.698", "F 5.770 1.115 41.698", "F -0.009 4.452 41.682", "Ca 3.841 2.229 42.491", "Ca -1.931 5.561 42.475", "Ca 1.913 5.561 42.476", "Ca -0.009 2.231 42.476", "F -3.858 6.673 43.264", "F 1.915 3.340 43.264", "F -1.933 3.340 43.264", "F -0.009 6.673 43.263", "F 3.843 2.227 44.838", "F -1.930 5.560 44.832", "F 1.917 5.560 44.832", "F -0.007 2.229 44.832", "Ca -3.856 6.672 45.615", "Ca 1.918 3.339 45.619", "Ca -1.930 3.339 45.619", "Ca -0.006 6.671 45.619", "F 3.844 4.450 46.401", "F 1.919 1.115 46.402", "F 5.770 1.115 46.402", "F -0.006 4.449 46.403", "F -3.853 6.670 47.973", "F 1.922 3.337 47.974", "F -1.928 3.337 47.974", "F -0.003 6.671 47.974", "Ca 3.847 4.448 48.757", "Ca 1.922 1.114 48.757", "Ca 5.772 1.114 48.757", "Ca -0.003 4.448 48.758", "F 3.847 2.225 49.547", "F -1.927 5.559 49.548", "F 1.922 5.559 49.548", "F -0.002 2.225 49.547", "F 3.850 4.446 51.096", "F 1.925 1.112 51.096", "F 5.775 1.113 51.096", "F 0.000 4.445 51.096", "Ca 3.850 2.224 51.884", "Ca -1.925 5.558 51.884", "Ca 1.925 5.557 51.884", "Ca 0.000 2.224 51.884", "F 0.000 0.001 52.679", "F 1.925 3.335 52.679", "F -1.925 3.335 52.680", "F 3.850 0.001 52.679"]}, "notes_on_the_results": {"warnings": ["In r²SCAN a site in the third atomic layer of Si is only 0.09 eV over the interface's lowest and gives a shift of +0.32 eV, so the shift hangs on which is taken.", "In r²SCAN a site in the first atomic layer of Si is only 0.06 eV over the interface's lowest and gives a shift of +0.02 eV, so the shift hangs on which is taken.", "HSE06 puts another of the sites 0.08 eV under r²SCAN's lowest, which the main values keep.", "The doped cell has a partly filled band. So its step includes the band bending in Si by any carriers that balance the dopant's charge, and isn't a change in the band offset."]}, "run_times": ["r²SCAN relaxation in our DFT code, 15 runs (140 atoms): 78 to 473 s each on 16 vCPUs (AMD EPYC).", "search of the dopant's sites with the learned potential PET-MAD (140 atoms): 367 s on 16 vCPUs (AMD EPYC).", "r²SCAN single point in our DFT code, 18 runs (140 atoms): 37 to 438 s each on 16 vCPUs (AMD EPYC).", "r²SCAN single point in our DFT code (140 atoms): 285 s on 32 vCPUs (AMD EPYC).", "HSE06 single point in our DFT code, 4 runs (140 atoms): 118 to 290 s each on 32 vCPUs (AMD EPYC).", "HSE06 single point in our DFT code, 4 runs (140 atoms): 100 to 248 s each on 16 vCPUs (AMD EPYC, Intel Xeon).", "r²SCAN relaxation in our DFT code, 3 runs (560 atoms): 264 to 473 s each on 60 vCPUs (AMD EPYC, Intel Xeon).", "r²SCAN single point in our DFT code, 3 runs (560 atoms): 668 to 716 s each on 60 vCPUs (AMD EPYC, Intel Xeon).", "r²SCAN band edges of a bulk crystal in our DFT code, 4 runs (2 to 3 atoms): 4 to 8 s each on 16 vCPUs (AMD EPYC).", "HSE06 band edges of a bulk crystal in our DFT code, 2 runs (2 to 3 atoms): 6 to 12 s each on 16 vCPUs (AMD EPYC)."]}